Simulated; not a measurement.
{"formula": "AlSeBr7", "space_group": "Pc", "property": "spin–orbit splittings at the band edges", "method": {"name": "r²SCAN with spin–orbit coupling", "program": "dft", "known_error": "In our tests on 11 semiconductors with no atom heavier than tellurium, r²SCAN's split-off energies were typically 5% under the measured ones (in Carrier and Wei, arXiv:cond-mat/0403409), while its gaps are usually too narrow, and its spin splittings have had only one test against measurement (Sakano et al., arXiv:1205.3005)."}, "notes": ["The bands, and so the gap, were made self-consistent with spin–orbit coupling, with no atom moved.", "Coordinates of k are in the reciprocal axes of the conventional cell.", "The remaining notes are on the crystal's structure and ground state.", "In a crystal of molecules, the gap in r²SCAN+rVV10 was typically 35 to 45% narrower than by G₀W₀ in our tests."], "structure": {"cell": {"a": 6.518, "b": 6.451, "c": 14.577, "beta": 100.82}, "sites": [["Al", "2a", 0, 0.0077, 0], ["Se", "2a", 0.2798, 0.4243, 0.1636], ["Br", "2a", 0.1295, 0.3717, 0.7658], ["Br", "2a", 0.3354, 0.125, 1.0008], ["Br", "2a", 0.4755, 0.1948, 0.271], ["Br", "2a", 0.5508, 0.3637, 0.6339], ["Br", "2a", 0.7816, 0.15, 0.8721], ["Br", "2a", 0.904, 0.1239, 0.1368], ["Br", "2a", 0.9749, 0.348, 0.4909]], "relaxed_in": "r²SCAN+rVV10", "starting_structure": "a measured one from the Crystallography Open Database"}, "values": {"r²SCAN_gap_without_the_coupling_eV": 2.43, "r²SCAN_gap_with_the_coupling_eV": 2.35, "valence_top_at": "near k = (0.08, 0, −0.25)", "conduction_bottom_at": "near k = (0.21, 0.31, 0.37)", "valence_spin_splitting_meV": 39, "valence_spin_splitting_coefficient_α_eV_Å": 0.21, "conduction_spin_splitting_meV": 23}, "ground_state": {"method": "r²SCAN+rVV10", "program": "dft", "energy_above_hull_meV_per_atom": 0, "magnetic_order": "none"}, "notes_on_the_results": {"notes": ["Without the coupling, the valence edge at the zone-boundary point k = (0.5, 0.5, 0) has three levels within 86 meV. With it, the second pair of levels there lies 78 meV lower than the first, and the third 183 meV lower. The closest fit to one threefold level has a split-off energy of 130 meV. That doesn't count as a value, since without the coupling another level lies only 251 meV beyond them, and may be among those pairs.", "Without the coupling, the conduction edge isn't a threefold level that lies clear of the other bands, so it gets no split-off energy.", "Spins at the valence edge: the band's two branches lie 39 meV apart. The edge lies 0.124 Å⁻¹ from Γ, where time reversal makes them meet, and 15 meV higher than the band there. Near Γ they part by 2αk, with a linear coefficient α of 0.21 eV Å roughly along [3 0 −1], 0.14 along [0 1 0], and next to nothing at right angles to both. The spins circle round the point at right angles to k, in Rashba's pattern. Their component along any one axis makes up at most 72% of their squared length, with each direction of k weighted by its splitting squared. Rashba's pattern makes up 94% of the spins' squared length, with the same weights.", "Spins at the conduction edge: the band's two branches lie 23 meV apart. The edge is a valley away from the k-points at which time reversal makes them meet, so it has no linear coefficient. Of such points the band comes nearest to the edge at the zone-boundary point k = (0, 0.5, 0), 53 meV higher, near which its branches part by 2αk, with α of 0.16 eV Å along [0 1 0], 0.09 roughly along [3 0 1], and next to nothing at right angles to both."]}, "run_times": {"this_property": ["r²SCAN single point (18 atoms, 18 k-points): 18 s on 4 vCPUs (AMD EPYC).", "r²SCAN single point (18 atoms, 72 k-points): 13 s on 16 vCPUs (AMD EPYC).", "r²SCAN single point with band energies, 3 runs (18 atoms, 18 k-points): from 17 s (bands at 40 k-points) to 22 s (bands at 56 k-points) on 16 vCPUs (AMD EPYC), summing to 58 s.", "r²SCAN+SOC single point with band energies (18 atoms, 18 k-points, with a search for the band edges over many further k-points): 1.9 min on 16 vCPUs (AMD EPYC).", "Together these used 51 vCPU-minutes."]}}